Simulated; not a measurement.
{"formula": "Mg5Ga2", "space_group": "Ibam", "property": "vacancy", "of": {"defect": "Mg vacancy", "site": ["Mg", "4a", 0, 0, 0.25], "charge": 0}, "method": {"name": "r²SCAN supercell, relaxed in a fixed cell", "program": "dft", "known_error": "In 25 pure metals the vacancy's energy was 0.3 eV from the measured one on average and up to 1.1 eV off; no alloy or metallic compound was checked, and of magnetic compounds only two oxides, whose O vacancies were 0.3 and 0.9 eV too high."}, "notes": ["It is in a supercell of 70 atoms that repeats every 11.8 Å.", "Its cell was run without spin, so no moment was looked for.", "In the compound the chemical potential of Mg is at most its element's, and wherever it is lower, the vacancy costs less by as much.", "An element's sites are numbered in the order in which the structure lists them."], "values": {"formation_energy_with_its_atom_put_in_its_element_eV": 0.65, "the_same_with_no_atom_moved_eV": 0.91, "element_as": "hcp Mg (space group P6_3/mmc)", "change_of_net_moment_muB": null}, "structure": {"cell": {"a": 6.926, "b": 13.586, "c": 5.996}, "sites": [["Mg", "4a", 0, 0, 0.25], ["Mg", "8g", 0, 0.2324, 0.25], ["Mg", "8j", 0.1547, 0.416, 0], ["Ga", "8j", 0.2363, 0.6222, 0]], "relaxed_in": "r²SCAN", "starting_structure": "a measured one from the Crystallography Open Database"}, "ground_state": {"method": "r²SCAN", "program": "dft", "energy_above_hull_meV_per_atom": 0, "magnetic_order": "none"}, "notes_on_the_results": {"notes": ["Of the sites that DFT relaxed, the cheapest is Mg1.", "Relaxing moves the nearest atoms: 4 Ga by 0.07 Å outwards; 8 Mg by 0.07 to 0.19 Å inwards. The distances that shorten by 0.4 Å or more, to under 3.6 Å, are 2 Mg–Mg from 3.77 to 3.34 Å.", "A learned potential (PET-OMat) gave DFT its first guesses, and found no other low minimum by pushing the atoms around this vacancy. Also relaxed: Mg3, 0.20 eV higher (its largest move is Mg's 0.27 Å); Mg2, 0.31 eV higher (its largest move is Mg's 0.25 Å). That comparison is only on the relaxation's coarser k-points."]}, "run_times": {"this_property": ["The learned potential PET-OMat, relaxations of a supercell with a vacancy (69 atoms, 3 defect positions): 64 s on 16 vCPUs (AMD EPYC).", "r²SCAN relaxation in a fixed cell, 4 runs (16 k-points): from 39 s to 59 s (both of those: 69 atoms, 3 steps) on 16 vCPUs (AMD EPYC), summing to 3.1 min.", "r²SCAN single point, 5 runs: from 22 s (14 atoms, 540 k-points) to 1.9 min (69 atoms, 108 k-points) on 16 vCPUs (AMD EPYC), summing to 4.0 min.", "r²SCAN single point (14 atoms, 80 k-points): 15 s on 4 vCPUs (AMD EPYC).", "Together these used 2.2 vCPU-hours.", "Its runs, timed or not, include those on the perfect crystal, but not any shared ones behind its element's energy."]}}